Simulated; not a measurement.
{"property": "capture of carriers at a defect's level", "host": "α-quartz SiO₂", "formula": "SiO2", "space_group": "P3_221", "defect": "C on a site of Si next to a vacancy of O", "symbol": "C_Si–v_O", "level": "(+2/+1)", "method": "Every value is calculated by DFT, and not measured, in our plane-wave PAW DFT code. Each is under its method's name: the screened hybrid HSE06; DD-r²SCAN, which is r²SCAN with a share of 1/ε∞ = 0.417 of unscreened exact exchange; the middle-range hybrid HISS; or plain r²SCAN, whose gap is too narrow. The cell has 144 sites, on r²SCAN's lattice, with one mean-value k-point and smooth cutoffs centred on 510 eV (HSE06 and HISS) and 540 eV (DD-r²SCAN and r²SCAN). Each charge's start came from a search of many sites, shapes and spins in r²SCAN and HSE06, on an earlier build. HSE06 relaxed those starts. To find two states that a downhill path joins, one charge's structure is then given the other charge and relaxed. Each method relaxed both states at those spins, and followed each along the line through the minima, with closed shells kept unpolarised. Lower electronic states were searched for at both minima's structures, and not at the other points. The points take a looser SCF tolerance than the default, which moved a test's energy by under 0.2 meV. Where the carrier leaves its orbital on the defect, the difference of the two curves is extended as a straight line. Levels have Kumagai and Oba's correction (Phys. Rev. B 89, 195205), and count from that method's own band edges. The ions beyond the cell are added, as a second vibration that a point charge displaces, to the relaxation energies, Huang–Rhys factors, light, barriers and cross-sections. Cross-sections follow Alkauskas, Yan and Van de Walle (Phys. Rev. B 90, 075202), on each method's anharmonic curves. All take HSE06's electron–phonon coupling with the bands within 26 meV of the edge, uncorrected for the cell's charge, and a point charge's Sommerfeld factor at HSE06's harmonic mean mass. That analysis is by our own code. There is no spin–orbit coupling, dispersion term, vibrational entropy or narrowing of the gap by vibrations.", "lab_check": {"result": "This kind missed most of the marks that were set before it was compared with measurements. Only its levels passed. The figures are HSE06's, mostly for Si, Ge and GaN, and no gate oxide or silicon nitride was checked.", "levels": "Passed in HSE06 and DD-r²SCAN, and missed in the other two. 55 of 57 were found, and missed by 0.13 eV on average (10% of the gap), and by up to 0.67. DD-r²SCAN's missed by 0.13, HISS's by 0.18 and r²SCAN's by 0.28. Differences within a host missed by 0.14 eV, which is 90% of their mean size, though those over 0.2 eV had the right sign in 93% of pairs. The only three in oxides (Ga₂O₃ and ZnO) were all about 0.4 eV too shallow (34 to 71% of their depth). HSE06's gaps of GaN and AlN are 8% too narrow, and the other hybrids' 5 to 16% too wide. Oxides' gaps may be further off.", "relaxation_energies": "Missed. 20 were too large by 0.17 eV on average (53% of the measured mean), as an offset and not a factor, and the other hybrids' were larger still. In GaN about 0.07 eV of that comes from how the measured ones are defined. Changes within a host were good to 28%, and those over 0.1 eV had the right sign in 96% of pairs. Ten phonon energies were 37% too low, largely as they leave out the ions beyond the cell.", "light": "Missed. All 16 energies were too low, by 0.45 eV on average (17%; DD-r²SCAN's missed by 12% and HISS's by 11%) and by up to 1.3 in ZnO, though changes over 0.2 eV within a host all had the right sign. Ten widths in GaN were within 11% on average, but their order was unreliable.", "cross_sections": "Missed badly. 30 of 44 got a value. The 16 that release under three times their relaxation energy were off by a median factor of 10, and by up to 10⁵. The other 14 were off by a median factor of about 6,000, and by up to 10¹⁰ or more, nearly all too low, as were all 7 at attractive centres.", "barriers": "Missed. The cross-sections' own had a value for only 11, which missed by 0.02 eV on average, or as much as their size. Of the 16 classical barriers on the curves, 8 were under 0.1 eV, and the rest were 0.12 to 2.3 eV. So a high barrier or a small cross-section here doesn't show that the real capture is slow."}, "known_error": "A random sample, of 69 levels of 25 defects, was repeated in HSE06 in a cell about twice as large, at one k-point. In gaps over 2 eV the levels moved by 0.3% of the gap on average, the relaxation energies by 1.5% of their mean and the barriers by 5% of theirs. In narrower gaps those were 1.3%, 7% and 27%, the last mostly in a few cases. Cross-sections typically moved under twofold, but at worst by over 10⁵ (in Ge). By the later, fuller set of those repeats, about one in nine distances between the minima, and one in seven Huang–Rhys factors, moved by 10% or more. Searching 26 crossings in all coordinates changed their barriers by about 20% of their mean, and lowered 5 by over 0.1 eV. In a small cell, VASP's HSE06 repeated 172 sums of the two relaxation energies to 0.3% of their mean in the wider gaps, and to 0.5% in the narrower. In one more it ended in another electronic state, and was 55% higher. A barrier that rests on an extended curve is rough. Searching 61 defects again, with three times the random moves, found a lower state at 7 of their 183 stable charges (4%).", "definitions": "Q is the mass-weighted distance along the straight line from the higher charge's minimum (x = 0) to the lower's (x = 1). A charge's relaxation energy is its energy at the other's structure above its own minimum. Its phonon energy is from the cell's curvature along Q about that minimum, and its Huang–Rhys factor counts the phonons in its relaxation. A barrier on the curves is the least classical energy at which the two states meet, with the carrier at its band's edge. Tunnelling or a crossing off the line can make a real activation energy far lower, and a repulsive centre's field adds to it. Marcus's is (released − λ)²/4λ, for the mean relaxation energy λ, where the two are within twofold. A capture is inverted if it releases more than the final charge's relaxation energy. Light's energies are vertical ones, between the level and that band's edge. They're given where they lie in the gap and both charges keep the carrier on the defect, and don't show that it glows. A width is at half height, for a Gaussian. It takes one vibration along the line for all those in the cell, and so is narrower than they would give wherever soft and stiff ones both take part. A cross-section is for direct capture by many phonons alone, into one final structure, and is the coefficient over √(3kT/m), with the density-of-states mass. It leaves out capture through excited or hydrogen-like states, other vibrations, Auger capture and light, so a real one can be far larger. The carrier is taken to be in its band, though many oxides trap holes by themselves. A host's atom between the sites, with an empty site beside it, has sometimes just swung aside by about 1 Å, with its bonds whole. A small v is a vacancy.", "notes_with_values_in_HSE06_unless_they_name_another_method": ["Some of these results are doubtful; see the notes after them."], "band_gap_eV": {"HSE06": 7.82, "DD-r²SCAN": 10.58, "HISS": 8.97, "r²SCAN": 6.61}, "level_above_valence_band_eV": {"HSE06": 4.46, "DD-r²SCAN": 6.03, "HISS": 5.1, "r²SCAN": 3.5}, "distance_between_the_minima_u½Å": {"HSE06": 2.61, "DD-r²SCAN": 2.52, "HISS": 2.56, "r²SCAN": 2.6}, "longest_move_of_an_atom_Å": {"HSE06": 0.38, "DD-r²SCAN": 0.38, "HISS": 0.37, "r²SCAN": 0.39}, "part_of_each_relaxation_energy_from_ions_beyond_the_cell_eV": 0.33, "states": [{"charge": 2, "net_spin_μB": 0, "structure_in_HSE06": "One C lies 0.75 Å from a 4-fold site of Si, with 3 O at 1.26 to 1.28 Å. One Si lies between the sites, with 4 O at 1.58 to 1.81 Å. A 2-fold site of O is empty, 2.35 Å from the C and 3.02 Å from the Si. A 4-fold site of Si is empty, 3.75 Å from the C and 1.40 Å from the Si. The two empty sites are 1.62 Å apart. Those two atoms are 5.09 Å apart.", "relaxation_energy_eV": {"HSE06": 2.67, "DD-r²SCAN": 2.89, "HISS": 2.81, "r²SCAN": 2.61}, "phonon_energy_meV": {"HSE06": 53, "DD-r²SCAN": 57, "HISS": 55, "r²SCAN": 53}, "Huang_Rhys_factor": {"HSE06": 47.0, "DD-r²SCAN": 48.0, "HISS": 48.0, "r²SCAN": 46.0}}, {"charge": 1, "net_spin_μB": 1, "structure_in_HSE06": "One C lies 0.38 Å from a 4-fold site of Si, with 3 O at 1.35 to 1.36 Å. One Si lies between the sites, with 4 O at 1.58 to 1.82 Å. A 2-fold site of O is empty, 1.97 Å from the C and 3.03 Å from the Si. A 4-fold site of Si is empty, 3.39 Å from the C and 1.42 Å from the Si. The two empty sites are 1.62 Å apart. Those two atoms are 4.76 Å apart.", "relaxation_energy_eV": {"HSE06": 2.02, "DD-r²SCAN": 2.19, "HISS": 2.11, "r²SCAN": 1.94}, "phonon_energy_meV": {"HSE06": 61, "DD-r²SCAN": 65, "HISS": 63, "r²SCAN": 60}, "Huang_Rhys_factor": {"HSE06": 31.0, "DD-r²SCAN": 31.0, "HISS": 31.0, "r²SCAN": 29.0}}], "electron_capture": {"reaction": "C_Si–v_O(+2) + e⁻ → C_Si–v_O(+1)", "centre": "attractive", "energy_released_eV": {"HSE06": 3.36, "DD-r²SCAN": 4.55, "HISS": 3.88, "r²SCAN": 3.11}, "barrier_on_the_curves_eV": {"HSE06": "not found, as the level stops moving", "DD-r²SCAN": "not found, as the level stops moving", "HISS": "not found, as the level stops moving", "r²SCAN": "not found, as the level stops moving"}, "Marcus's_barrier_eV": {"HSE06": 0.11, "DD-r²SCAN": 0.4, "HISS": 0.2, "r²SCAN": 0.08}, "emitted_light_eV": {"HSE06": 1.34, "DD-r²SCAN": 2.36, "HISS": 1.77, "r²SCAN": 1.17}, "its_width_at_0_K_eV": {"HSE06": 0.53, "DD-r²SCAN": 0.55, "HISS": 0.55}, "absorbed_light_that_frees_the_carrier_eV": {"HSE06": 6.04, "DD-r²SCAN": 7.44, "HISS": 6.68, "r²SCAN": 5.72}, "no_cross_section": "The curves give none."}, "hole_capture": {"reaction": "C_Si–v_O(+1) + h⁺ → C_Si–v_O(+2)", "centre": "repulsive", "energy_released_eV": {"HSE06": 4.46, "DD-r²SCAN": 6.03, "HISS": 5.1, "r²SCAN": 3.5}, "Marcus's_barrier_eV": {"HSE06": 0.47, "DD-r²SCAN": 1.2, "HISS": 0.71, "r²SCAN": 0.17}, "emitted_light_eV": {"HSE06": 1.78, "DD-r²SCAN": 3.14, "HISS": 2.29, "r²SCAN": 0.89}, "its_width_at_0_K_eV": {"HSE06": 0.94, "DD-r²SCAN": 1.0, "HISS": 0.98}, "absorbed_light_that_frees_the_carrier_eV": {"HSE06": 6.48, "DD-r²SCAN": 8.22, "HISS": 7.21, "r²SCAN": 5.44}, "doubts_on_the_cross_section": "In r²SCAN the curves cross close to the minimum at which the coupling was taken, where a coupling that is linear in the move vanishes, so the cross-section may be off tenfold or more, mostly by being too small. A point charge overstates the repulsion of so heavy or weakly screened a carrier.", "direct_multiphonon_cross_section_at_300_K_cm²": {"HSE06": "under 1e-24", "DD-r²SCAN": "under 1e-24", "HISS": "under 1e-24", "r²SCAN": "under 1e-24"}, "in_HSE06": {"coupling_eV_per_u½Å": 0.019, "coupling_taken_at": "C_Si–v_O(+1)", "Sommerfeld_factor_at_300_K": 4.2e-10}}, "agreement_between_methods": {"the_level_lies": {"in the gap's upper half": "HSE06, DD-r²SCAN, HISS and r²SCAN"}, "the_electron's_capture_is": {"inverted": "HSE06, DD-r²SCAN, HISS and r²SCAN"}, "the_hole's_capture_is": {"inverted": "HSE06, DD-r²SCAN, HISS and r²SCAN"}, "range_of_λ_among_the_hybrids_as_percent_of_its_mean": 8}, "atoms_in_HSE06": {"orbital_that_takes_the_carrier": "By Löwdin's projections at x = 0.5 and one k-point, which can make like atoms differ, it has 57% on C1 (mostly p), 12% on O1 (mostly p), 10% on O3 (mostly p) and 9% on O2 (mostly p), and 1% on the half of the atoms that is furthest from the defect.", "bonds_and_near_distances_that_change_most_Å_from_+2_to_+1": ["C1–Si1 5.095 → 4.758", "O1–C1 1.265 → 1.360", "Si2–O3 1.733 → 1.639", "O3–C1 1.277 → 1.357", "Si3–O2 1.704 → 1.630", "O2–C1 1.277 → 1.351", "Si4–O1 1.703 → 1.633"], "shortest_distances_between_a_vacancy's_neighbours_Å": ["C–Si 5.09 → 4.76 (3.06 in the perfect crystal)"], "columns": "atom | place at x = 0, in Å from the defect's middle | move to x = 1, in Å | moments at x = 0 and 1, in μB | Bader charges likewise", "nearest_atoms": ["C1 | 1.14 -2.01 1.53 | -0.09 0.33 -0.15 | 0.00 0.59 | 2.49 1.81", "Si1 | -1.25 1.30 -1.52 | 0.00 0.01 -0.01 | 0.00 0.00 | 3.33 3.33", "O1 | 0.17 -1.80 2.31 | 0.01 -0.25 0.05 | 0.00 0.12 | -1.42 -1.44", "O2 | 2.31 -1.63 1.86 | -0.01 0.21 -0.03 | 0.00 0.10 | -1.41 -1.46", "O3 | 0.96 -2.57 0.40 | 0.03 0.11 -0.12 | 0.00 0.10 | -1.37 -1.43", "O4 | -1.60 1.93 -0.11 | -0.01 0.01 -0.01 | 0.00 0.00 | -1.67 -1.67", "O5 | -1.65 -0.23 -1.60 | -0.01 0.01 -0.02 | 0.00 0.00 | -1.66 -1.66", "O6 | 0.26 1.49 -1.97 | 0.00 0.01 0.00 | 0.00 0.00 | -1.66 -1.66", "O7 | -2.19 2.27 -2.72 | 0.00 0.01 -0.01 | 0.00 0.00 | -1.70 -1.70", "Si2 | 2.06 -3.58 -0.49 | -0.03 0.07 0.04 | 0.00 0.02 | 3.34 3.35", "Si3 | 3.48 -1.81 3.09 | -0.10 0.04 -0.09 | 0.00 0.02 | 3.35 3.35", "Si4 | -1.38 -1.63 3.00 | 0.09 -0.05 -0.03 | 0.00 0.01 | 3.35 3.35"]}, "curves_in_HSE06": {"columns": "x | Q in u½Å | the cell's energy in eV above its own minimum, of C_Si–v_O(+2) | of C_Si–v_O(+1). Brackets mark a point that the curve leaves out, as one charge's electrons are changing their state there or before it, and a dash one that wasn't obtained.", "points": ["-1.04 | -2.72 | 2.575 | (3.270)", "-0.76 | -1.99 | 1.396 | 2.558", "-0.51 | -1.32 | 0.608 | 2.158", "-0.25 | -0.65 | 0.145 | 1.926", "0.00 | 0.00 | 0.000 | 1.690", "0.25 | 0.65 | 0.140 | 1.225", "0.50 | 1.30 | 0.565 | 0.643", "0.75 | 1.96 | 1.293 | 0.179", "1.00 | 2.61 | 2.342 | 0.000", "1.23 | 3.20 | 3.553 | 0.159", "1.44 | 3.75 | 4.877 | 0.597", "1.67 | 4.37 | 6.456 | 1.382", "1.94 | 5.06 | (8.200) | 2.564"]}, "host_crystal": {"primitive_cell_Å": ["4.9192 0.0000 0.0000", "-2.4596 4.2602 0.0000", "0.0000 0.0000 5.4160"], "supercell_matrix": [[-2, 1, 0], [-2, -3, 0], [2, 1, 2]], "nearest_image_Å": 13, "means_over_directions_in_r²SCAN": {"optical_permittivity": 2.4, "static_permittivity": 4.5, "mean_longitudinal_optical_phonon_meV": 124}, "masses_of_one_band_and_valley_in_HSE06": {"electron": {"density_of_states": 0.49, "harmonic_mean": 0.49}, "hole": {"density_of_states": 4.2, "harmonic_mean": 3.0}}}, "notes_on_the_results": {"notes_with_values_in_HSE06_unless_they_name_another_method": ["This C_Si–v_O(+1) lies 0.18 eV above the lowest that was found at that charge, and so is metastable. The level between the two charges' lowest states is at 4.28 eV from the valence band's edge.", "C_Si–v_O(+1) is never the lowest charge (a negative U), by at least 0.49 eV: +2 and 0 are equal at 3.79 eV from the valence band's edge.", "In HSE06, DD-r²SCAN, HISS and r²SCAN the charge correction of C_Si–v_O(+2) is large or fits poorly, so the level is less sure.", "In HSE06, DD-r²SCAN, HISS and r²SCAN the level stops moving along the line before it reaches the conduction band. An excited state, which an extended curve may follow, or other motions could still take it there, so this doesn't show that electrons are captured slowly.", "A level that involves a strongly relaxed state can depend on the cell. "]}, "run_times": ["HSE06 relaxation and search for lower electronic states in our DFT code, 4 runs (143 atoms): 17 to 23 s each on one H100.", "HSE06 in our DFT code: both charges' relaxations, the points of both curves, and the searches for lower electronic states (143 atoms): 122 s on one H100.", "HSE06 relaxation of the perfect supercell, and band edges in the primitive cell, in our DFT code (144 atoms): 15 s on one H200.", "HSE06 electron–phonon couplings with the band edges in our DFT code (143 atoms): 103 s on one H100.", "DD-r²SCAN in our DFT code: both charges' relaxations, the points of both curves, and the searches for lower electronic states (143 atoms): 172 s on one H100.", "DD-r²SCAN relaxation of the perfect supercell, and band edges in the primitive cell, in our DFT code (144 atoms): 14 s on one H200.", "HISS in our DFT code: both charges' relaxations, the points of both curves, and the searches for lower electronic states (143 atoms): 187 s on one H100.", "HISS relaxation of the perfect supercell, and band edges in the primitive cell, in our DFT code (144 atoms): 24 s on one H200.", "r²SCAN in our DFT code: both charges' relaxations, the points of both curves, and the searches for lower electronic states (143 atoms): 740 s on 32 vCPUs (Intel Xeon Platinum 8488C).", "r²SCAN relaxation of the perfect supercell, and band edges in the primitive cell, in our DFT code (144 atoms): 10 s on 32 vCPUs (AMD EPYC)."]}